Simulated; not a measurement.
{"formula": "GeTe0.756Se0.244", "space_group": "R3m", "property": "random alloy", "of": {"alloy": "GeTe1-xSex", "x": 0.244}, "method": {"name": "r²SCAN+rVV10 on a special quasirandom cell of 90 atoms, at 0 K and without the entropy of mixing; the gap is HSE06's without spin–orbit coupling, self-consistent on one k-point, plus what a dense mesh adds in the end members, and with degenerate band edges averaged", "program": "Our DFT code, and icet 4.0 for the arrangement", "known_error": "In our tests on 27 semiconductors to which it gave under 1 eV, HSE06 missed the measured gap by 0.2 eV on average; in 15 alloys, mostly of tetrahedral semiconductors, its bowing was 0.2 eV off on average."}, "notes": ["A point with no name holds a band edge of an end member, and in the alloy may lie on a valley's slope.", "The distances are means over each shared site's 3 nearest atoms.", "The formation energy is relative to diamond Ge, trigonal Te and trigonal Se.", "Our list of phases has no other structure of this formula, so none was compared.", "Coordinates of k are in the reciprocal axes of the conventional cell."], "structure": {"cell": {"a": 4.11, "c": 10.778}, "sites": [["Ge", "3a", 0, 0, 0], [{"Te": 0.756, "Se": 0.244}, "3a", 0, 0, 0.4652]], "relaxed_in": "r²SCAN+rVV10", "starting_structure": "one between the relaxed GeTe and GeSe, both begun in the structure of GeTe, which is a calculated one from the Materials Project"}, "values": {"band_gap_eV": 0.77, "band_gap_with_spin_orbit_eV": 0.7, "gap_type": "indirect", "valence_top_at": "near k = (0.17, 0, 0.76)", "conduction_bottom_at": "zone-boundary point k = (0.5, 0, 0.5)", "least_direct_gap_eV": 0.91, "gaps_to_the_conduction_edge_at_other_points_eV": {"near k = (0.37, 0, 0.44)": 0.98}, "bowing_at_this_x_eV": -0.19, "end_members_gaps_in_this_structure_eV": {"GeTe": 0.72, "GeSe": 0.67}, "mixing_energy_meV_per_atom": 8.3, "interaction_parameter_eV_per_shared_site": 0.09, "formation_energy_eV_per_atom": -0.072, "density_g_per_cm3": 5.95, "volume_Å3_per_atom": 26.28, "volume_above_vegards_law_percent": 0.7, "mean_nearest_neighbour_distances_Å": {"Ge–Te": 2.81, "Ge–Se": 2.63}}, "ground_state": {"method": "r²SCAN+rVV10", "program": "our DFT code", "energy_above_hull_meV_per_atom": 40}, "repeats": [{"of": "a random alloy's supercell", "report": ["VASP and our DFT code each calculated the alloy's cell and its end members' again in r²SCAN+rVV10, with the atoms held. The cell had fewer k-points than for its values, whose error the two codes share.", "VASP's mixing energy is 0.0 meV per atom higher, and its forces on the cell differ by up to 0.03 eV/Å.", "On those k-points the cell's gap is 0.56 eV in VASP, and 0.57 in our DFT code. HSE06 wasn't repeated."], "run_times": {"this_calculation": ["Our DFT code, r²SCAN+rVV10 single point with band energies (90 atoms, 1 k-point, bands at 2 k-points): 46 s on 16 vCPUs (AMD EPYC).", "Our DFT code, r²SCAN+rVV10 single point with band energies, 2 runs (2 atoms, bands at 2 k-points): 7 s (9×9×9 k-mesh) and 8 s (1,024 k-points) on 4 vCPUs (AMD EPYC)."]}}], "notes_on_the_results": {"notes": ["The gap with spin–orbit coupling is HSE06's, less the 0.07 eV that the coupling takes from r²SCAN+rVV10's gap in this cell.", "The bowing is of the gap from near k = (0.17, 0, 0.76) to zone-boundary point k = (0.5, 0, 0.5), which is 0.72 eV in GeTe and 0.75 in GeSe.", "Among measured and predicted phases the hull is of GeTe (R-3m) and GeSe (R-3m), and lies 32 meV per atom below the end members in this structure, from which the mixing energy is taken.", "The structure is the supercell's average, in GeTe's symmetry, and the atoms lie up to 0.17 Å from its sites. A learned potential took the relaxation's first steps, and DFT finished it.", "The GeSe on the hull lies 29 meV per atom below a measured form, which is in space group Pnma (COD 1528768)."]}, "run_times": {"this_property": ["Our DFT code, r²SCAN+rVV10 single point, 5 runs (2 atoms): from 4 s (196 k-points, spin-polarised) to 10 s (360 k-points) on 4 vCPUs, summing to 35 s.", "Our DFT code, r²SCAN+rVV10 relaxation, 4 runs (2 atoms): from 7 s (7×7×7 k-mesh, 8 steps) to 13 s (432 k-points, 8 steps) on 4 vCPUs, summing to 39 s.", "Our DFT code, r²SCAN+rVV10 relaxation (90 atoms, 2×2×2 k-mesh, 5 steps): 3.0 min on 16 vCPUs (AMD EPYC).", "Our DFT code, r²SCAN+rVV10 single point with band energies, 8 runs (2 atoms): from 5 s (45 k-points, bands at 6 k-points) to 11 s (448 k-points, bands at 288 k-points) on 4 vCPUs, summing to 62 s.", "Our DFT code, r²SCAN+rVV10 single point with band energies (90 atoms, 1 k-point, bands at 13 k-points): 2.2 min on 16 vCPUs (AMD EPYC).", "Our DFT code, r²SCAN+rVV10+SOC single point with band energies, 3 runs (2 atoms): from 8 s (6×6×6 k-mesh, bands at 10 k-points) to 10 s (45 k-points, bands at 6 k-points) on 4 vCPUs, summing to 27 s.", "Our DFT code, r²SCAN+rVV10+SOC single point with band energies (90 atoms, 1 k-point, bands at 2 k-points): 4.0 min on 16 vCPUs (AMD EPYC).", "The learned potential PET-MAD, first guess at the structure, which DFT may not use (2 atoms): 12 s on 4 vCPUs (AMD EPYC).", "The learned potential PET-MAD, relaxations of the shaken end members, with the choice of their supercell (90 atoms): 61 s on 4 vCPUs (Intel Xeon).", "Our DFT code, HSE06 single point with band energies, 4 runs (2 atoms, bands at 6 k-points): from 10 s (45 k-points) to 14 s (7×7×7 k-mesh) on 16 vCPUs (AMD EPYC), summing to 47 s.", "icet and the learned potential PET-MAD, search for a special quasirandom structure, and its relaxation to start DFT from (90 atoms): 41 s on 4 vCPUs (Intel Xeon).", "Our DFT code, HSE06 single point with unfolded bands (90 atoms, 1 k-point, bands at 5 k-points): 56 min on 32 vCPUs (AMD EPYC).", "Together these used 33 vCPU-hours.", "Of these, the runs added for a random alloy's supercell (methods run: r²SCAN+rVV10, a learned potential, HSE06, r²SCAN+rVV10+SOC) used 33 vCPU-hours.", "A calculation may also rest on runs that weren't added for it.", "Its runs, timed or not, include those on its pure end members."]}}